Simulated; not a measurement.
{"formula": "VCrAs4", "space_group": "Cm", "property": "orbital make-up of the electronic states", "method": {"name": "r²SCAN, with Löwdin's projections of the states", "program": "our DFT code", "known_error": "In our tests on 61 crystals, our DFT code and VASP agreed within 0.05 eV on a centre and 1 point on a share nine times in ten, but another choice of orbitals often changes a share by 10 to 60% of itself, and typically moves a centre by 0.1 eV, or by 0.3 for an early metal's d and 0.7 for a metal's p."}, "notes": ["Our DFT code projects the states on free atoms' orbitals, made orthogonal by Löwdin's method, and our own script averages over energy, so counts and shares are approximate.", "A shell's centre is the mean energy of the middle 80% of its filled states, over all its element's atoms, and its marks are the means around their 10% and 90% points. Its count includes its share of the bonds, so a formally empty shell has one too.", "Energies are from the Fermi level, and states are counted down to −17 eV. A shell may have gaps between its marks, so its centre is a mean and needn't be a level. Weight in a distant band can pull a mark far out, and the centre too.", "Densities of states are of both spins, and are converged to about 5%, except beside narrow peaks and in dips. Those at the Fermi level are averaged over about 0.1 eV, so beside a steep edge they take in its tail.", "The rest of the states lies in shells that aren't named, such as most elements' outer s, or in no orbital, as between the atoms. Most metals' empty p shells aren't projected on, so their neighbours' counts and shares take in part of that weight.", "The remaining notes are on the crystal's structure and ground state.", "r²SCAN puts the magnetic metals Cr, Fe and Co too low in energy beside many of their compounds, so one that has been made can seem unstable, most of all where that element is among its competing phases.", "A non-collinear magnetic order, of which none was calculated, may be lower.", "r²SCAN can give a metal moments that are too large, or that the real one lacks, and can choose the wrong order."], "caution": "The crystal's structure or ground state is in some doubt; see the notes after the results.", "structure": {"cell": {"a": 8.997, "b": 3.337, "c": 7.46, "beta": 120.05}, "sites": [["V", "2a", 0, 0, 0], ["Cr", "2a", 0.3138, 0, 0.3974], ["As", "2a", 0.0054, 0, 0.6597], ["As", "2a", 0.3017, 0, 0.7314], ["As", "2a", 0.5574, 0, 0.2928], ["As", "2a", 0.7484, 0, 0.0895]], "relaxed_in": "r²SCAN", "starting_structure": "a calculated one from the Open Quantum Materials Database"}, "values": {"filled_shells": {"V 3d": {"electrons_per_atom": 4.0, "centre_eV": -1.91, "lower_mark_eV": -5.7, "upper_mark_eV": -0.4}, "Cr 3d": {"electrons_per_atom": 5.1, "centre_eV": -2.12, "lower_mark_eV": -5.5, "upper_mark_eV": -0.6}, "As 4s": {"electrons_per_atom": 1.7, "centre_eV": -11.1, "lower_mark_eV": -13.6, "upper_mark_eV": -5.5}, "As 4p": {"electrons_per_atom": 3.4, "centre_eV": -3.68, "lower_mark_eV": -8.1, "upper_mark_eV": -1.2}}, "states_at_the_fermi_level_per_eV_per_atom": 0.23, "mean_states_per_eV_per_atom_in_ranges_from_the_fermi_level": {"−1.5 to 0 eV": 0.62, "−0.3 to 0 eV": 0.42, "0 to 0.3 eV": 0.28, "0 to 1.5 eV": 0.53}, "shares_at_the_fermi_level_percent": {"V 3d": 37, "Cr 3d": 31, "As 4p": 28, "As 4s": 2, "the rest": 3}, "states_at_the_fermi_level_per_eV_per_atom_of_its_element": {"V 3d": 0.51, "Cr 3d": 0.43, "As 4s": 0.007, "As 4p": 0.099}}, "ground_state": {"method": "r²SCAN", "program": "our DFT code", "energy_above_hull_meV_per_atom": 105, "magnetic_order": "antiferromagnetic"}, "notes_on_the_results": {"notes": ["Within 1.5 eV of the Fermi level the density of states, per eV and atom and averaged over about 0.1 eV, is highest (0.99) at the upper end of that range. Within 1.5 eV of the Fermi level it is lowest (0.20) at +0.10 eV.", "The remaining notes are on the crystal's structure and ground state.", "In its magnetic order, a distortion shifts atoms by up to 0.08 Å, which is averaged out in the structure that is given."]}, "run_times": {"this_property": ["Our DFT code, r²SCAN single point with density of states (24 atoms, 144 k-points, 880-point k-mesh for the density of states, spin-polarised): 11 min on 16 vCPUs (AMD EPYC)."]}}